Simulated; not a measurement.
{"material": "amorphous Si₂Y₂O₇ on GaN", "family": "amorphous insulators on GaN and silicon carbide", "design": {"channel": "GaN", "host": "Si", "guest": "Y", "share": 0.5, "nitrogen": 0}, "what": "one periodic stack of amorphous Si₂Y₂O₇ and GaN(0001), with two interfaces", "formula": "Ga120Y20H18N120O79Si20", "method": "Quenched from the melt with the learned potential PET-MAD, and partly relaxed in r²SCAN with the channel's inner planes held. The barriers use this stack's line-up, HSE06 edges for the channel, and dielectric-dependent PBE0 edges for the vibrating glass. The channel is two mirrored halves, whose backs are capped with hydrogen and face each other across a gap.", "check_against_measurements": {"summary": "Barriers for holes were compared with 18 photoemission values from three groups, mostly of simple oxides on GaN. A change of insulator within one group's values was 0.63 eV off, against 1.03 eV for predicting no change, but among the metal oxides alone it was hardly better than predicting no change. Barriers for electrons failed the same check (1.6 eV off, no better than no change), and oxynitrides, the interface's own dipole and the other properties are unchecked.", "properties": {"barrier for holes": {"bar": "missed, with an error in a change of 0.63 eV, where 0.5 was allowed and predicting no change gives 1.03", "least_change_taken_as_resolved": "0.65 eV"}}, "failed": {"barrier for electrons": "an error in a change of 1.63 eV, against a bar of 0.50 and 1.60 for predicting no change"}}, "known_limit": "Against 12 measured cases on GaN and SiC, ten of this method's conduction edges were within about 0.8 eV, as often high as low. MgO's was about 3 eV too low, and that of an oxide of Al and Ti 1.5 eV too high. So a change in the barrier for electrons between insulators was no better than predicting none.", "caveats": ["By our own rule, a cell is partly crystallised if its cations' strongest Bragg peak is over half a perfect crystal's. Glassy ones have 0.15 to 0.4 of it, and some lie between.", "The hybrid's gaps of these glasses can miss those of real films by about 2 eV either way. Silica's is 9.9 eV against a measured 8.9 (Afanas'ev and Stesmans, 2000), and MgO's barriers on GaN are 2.3 eV for holes and 0.1 for electrons, against a measured 1.2 and 2.8 (Supardan and colleagues, 2019)."], "against_photoemission": "This very pair wasn't compared. In the check's SiO₂ on GaN, the barrier for holes is within 0.1 eV of the median of 2 series of measurements (whose values span 1.2 eV). This design may miss by another amount.", "quench_ps": 13.8, "partly_crystallised": false, "strongest_bragg_peak_of_the_cations": 0.192, "barriers_ev": {"electrons": 3.038, "holes": 1.104}, "r2scan_gap_at_one_k_point_ev": 1.861, "largest_force_left_ev_angstrom": 0.069, "structure_from_learned_potential": {"lattice_angstrom": [[9.567, 5.524, 0.0], [-9.567, 5.524, 0.0], [0.0, 0.0, 46.006]], "sites_fractional": [["Ga", 0.9998, 0.5048, 0.6074], ["Ga", 0.1674, 0.834, 0.6123], ["Ga", 0.9982, 0.9997, 0.6086], ["Ga", 0.1697, 0.3335, 0.6068], ["Ga", 0.3303, 0.6597, 0.6082], ["Ga", 0.3397, 0.1704, 0.6093], ["Ga", 0.5058, 0.5036, 0.6136], ["Ga", 0.6682, 0.8359, 0.6083], ["Ga", 0.5007, 0.0005, 0.6104], ["Ga", 0.6729, 0.3354, 0.6118], ["Ga", 0.8353, 0.6681, 0.6109], ["Ga", 0.8343, 0.1719, 0.6086], ["N", 0.1699, 0.6702, 0.5955], ["N", 0.3326, 0.9988, 0.5966], ["N", 0.1675, 0.1643, 0.5959], ["N", 0.34, 0.4993, 0.5953], ["N", 0.4977, 0.8306, 0.5966], ["N", 0.5067, 0.3394, 0.5972], ["N", 0.6689, 0.6689, 0.5971], ["N", 0.8347, 0.0037, 0.595], ["N", 0.6663, 0.1663, 0.5957], ["N", 0.8314, 0.5012, 0.595], ["N", 0.0024, 0.8359, 0.5963], ["N", 0.0023, 0.337, 0.5956], ["Ga", 0.1673, 0.668, 0.5532], ["Ga", 0.3326, 0.9991, 0.554], ["Ga", 0.1669, 0.1657, 0.5531], ["Ga", 0.3357, 0.5004, 0.5531], ["Ga", 0.4996, 0.8334, 0.5536], ["Ga", 0.5018, 0.3353, 0.5544], ["Ga", 0.6668, 0.666, 0.5541], ["Ga", 0.8337, 0.0006, 0.5528], ["Ga", 0.6661, 0.1669, 0.5535], ["Ga", 0.832, 0.4998, 0.5533], ["Ga", 0.0005, 0.8331, 0.5538], ["Ga", 0.9999, 0.3338, 0.5529], ["N", 0.0, 0.5, 0.5395], ["N", 0.1667, 0.8333, 0.5395], ["N", 0.0, 0.0, 0.5395], ["N", 0.1667, 0.3333, 0.5395], ["N", 0.3333, 0.6667, 0.5395], ["N", 0.3333, 0.1667, 0.5395], ["N", 0.5, 0.5, 0.5395], ["N", 0.6667, 0.8333, 0.5395], ["N", 0.5, 0.0, 0.5395], ["N", 0.6667, 0.3333, 0.5395], ["N", 0.8333, 0.6667, 0.5395], ["N", 0.8333, 0.1667, 0.5395], ["Ga", 0.0, 0.5, 0.497], ["Ga", 0.1667, 0.8333, 0.497], ["Ga", 0.0, 0.0, 0.497], ["Ga", 0.1667, 0.3333, 0.497], ["Ga", 0.3333, 0.6667, 0.497], ["Ga", 0.3333, 0.1667, 0.497], ["Ga", 0.5, 0.5, 0.497], ["Ga", 0.6667, 0.8333, 0.497], ["Ga", 0.5, 0.0, 0.497], ["Ga", 0.6667, 0.3333, 0.497], ["Ga", 0.8333, 0.6667, 0.497], ["Ga", 0.8333, 0.1667, 0.497], ["N", 0.1667, 0.6667, 0.483], ["N", 0.3333, 1.0, 0.483], ["N", 0.1667, 0.1667, 0.483], ["N", 0.3333, 0.5, 0.483], ["N", 0.5, 0.8333, 0.483], ["N", 0.5, 0.3333, 0.483], ["N", 0.6667, 0.6667, 0.483], ["N", 0.8333, 1.0, 0.483], ["N", 0.6667, 0.1667, 0.483], ["N", 0.8333, 0.5, 0.483], ["N", 0.0, 0.8333, 0.483], ["N", 1.0, 0.3333, 0.483], ["Ga", 0.1667, 0.6667, 0.4405], ["Ga", 0.3333, 1.0, 0.4405], ["Ga", 0.1667, 0.1667, 0.4405], ["Ga", 0.3333, 0.5, 0.4405], ["Ga", 0.5, 0.8333, 0.4405], ["Ga", 0.5, 0.3333, 0.4405], ["Ga", 0.6667, 0.6667, 0.4405], ["Ga", 0.8333, 1.0, 0.4405], ["Ga", 0.6667, 0.1667, 0.4405], ["Ga", 0.8333, 0.5, 0.4405], ["Ga", 0.0, 0.8333, 0.4405], ["Ga", 1.0, 0.3333, 0.4405], ["N", 0.0, 0.5, 0.4266], ["N", 0.1667, 0.8333, 0.4266], ["N", 0.0, 0.0, 0.4266], ["N", 0.1667, 0.3333, 0.4266], ["N", 0.3333, 0.6667, 0.4266], ["N", 0.3333, 0.1667, 0.4266], ["N", 0.5, 0.5, 0.4266], ["N", 0.6667, 0.8333, 0.4266], ["N", 0.5, 0.0, 0.4266], ["N", 0.6667, 0.3333, 0.4266], ["N", 0.8333, 0.6667, 0.4266], ["N", 0.8333, 0.1667, 0.4266], ["Ga", 0.0, 0.5, 0.3841], ["Ga", 0.1667, 0.8333, 0.3841], ["Ga", 0.0, 0.0, 0.3841], ["Ga", 0.1667, 0.3333, 0.3841], ["Ga", 0.3333, 0.6667, 0.3841], ["Ga", 0.3333, 0.1667, 0.3841], ["Ga", 0.5, 0.5, 0.3841], ["Ga", 0.6667, 0.8333, 0.3841], ["Ga", 0.5, 0.0, 0.3841], ["Ga", 0.6667, 0.3333, 0.3841], ["Ga", 0.8333, 0.6667, 0.3841], ["Ga", 0.8333, 0.1667, 0.3841], ["N", 0.1667, 0.6667, 0.3701], ["N", 0.3333, 1.0, 0.3701], ["N", 0.1667, 0.1667, 0.3701], ["N", 0.3333, 0.5, 0.3701], ["N", 0.5, 0.8333, 0.3701], ["N", 0.5, 0.3333, 0.3701], ["N", 0.6667, 0.6667, 0.3701], ["N", 0.8333, 1.0, 0.3701], ["N", 0.6667, 0.1667, 0.3701], ["N", 0.8333, 0.5, 0.3701], ["N", 0.0, 0.8333, 0.3701], ["N", 1.0, 0.3333, 0.3701], ["H", 0.3333, 1.0, 0.348], ["H", 0.1667, 0.1667, 0.348], ["H", 0.3333, 0.5, 0.348], ["H", 0.5, 0.8333, 0.348], ["H", 0.6667, 0.6667, 0.348], ["H", 0.6667, 0.1667, 0.348], ["H", 0.8333, 0.5, 0.348], ["H", 0.0, 0.8333, 0.348], ["H", 1.0, 0.3333, 0.348], ["Ga", 0.9961, 0.5002, 0.9987], ["Ga", 0.1671, 0.8298, 0.0005], ["Ga", 0.9979, 0.9944, 0.0001], ["Ga", 0.1633, 0.3305, 0.0006], ["Ga", 0.3325, 0.6563, 0.9971], ["Ga", 0.3313, 0.1653, 0.0077], ["Ga", 0.4968, 0.4956, 0.0001], ["Ga", 0.6655, 0.833, 0.9982], ["Ga", 0.5009, 0.9976, 0.0019], ["Ga", 0.6677, 0.3339, 0.0003], ["Ga", 0.8317, 0.6673, 0.0029], ["Ga", 0.8312, 0.1645, 0.9988], ["N", 0.1686, 0.6635, 0.0122], ["N", 0.3338, 0.9986, 0.0146], ["N", 0.1627, 0.1623, 0.0145], ["N", 0.3314, 0.4947, 0.015], ["N", 0.4959, 0.8264, 0.0133], ["N", 0.4997, 0.3309, 0.0145], ["N", 0.6616, 0.6657, 0.0134], ["N", 0.8337, 0.998, 0.0135], ["N", 0.6663, 0.1675, 0.0143], ["N", 0.8318, 0.4993, 0.0154], ["N", 0.002, 0.8315, 0.0149], ["N", 0.9963, 0.3324, 0.0127], ["Ga", 0.1673, 0.6654, 0.0555], ["Ga", 0.3335, 0.9982, 0.0576], ["Ga", 0.1644, 0.1663, 0.0574], ["Ga", 0.3333, 0.5001, 0.0565], ["Ga", 0.4992, 0.8308, 0.0559], ["Ga", 0.5022, 0.3352, 0.0574], ["Ga", 0.6656, 0.6672, 0.0562], ["Ga", 0.8329, 0.9996, 0.056], ["Ga", 0.6675, 0.1675, 0.0565], ["Ga", 0.8338, 0.4999, 0.0569], ["Ga", 0.0005, 0.8333, 0.0569], ["Ga", 0.9989, 0.3334, 0.0557], ["N", 0.0, 0.5, 0.0704], ["N", 0.1667, 0.8333, 0.0704], ["N", 0.0, 0.0, 0.0704], ["N", 0.1667, 0.3333, 0.0704], ["N", 0.3333, 0.6667, 0.0704], ["N", 0.3333, 0.1667, 0.0704], ["N", 0.5, 0.5, 0.0704], ["N", 0.6667, 0.8333, 0.0704], ["N", 0.5, 0.0, 0.0704], ["N", 0.6667, 0.3333, 0.0704], ["N", 0.8333, 0.6667, 0.0704], ["N", 0.8333, 0.1667, 0.0704], ["Ga", 0.0, 0.5, 0.1129], ["Ga", 0.1667, 0.8333, 0.1129], ["Ga", 0.0, 0.0, 0.1129], ["Ga", 0.1667, 0.3333, 0.1129], ["Ga", 0.3333, 0.6667, 0.1129], ["Ga", 0.3333, 0.1667, 0.1129], ["Ga", 0.5, 0.5, 0.1129], ["Ga", 0.6667, 0.8333, 0.1129], ["Ga", 0.5, 0.0, 0.1129], ["Ga", 0.6667, 0.3333, 0.1129], ["Ga", 0.8333, 0.6667, 0.1129], ["Ga", 0.8333, 0.1667, 0.1129], ["N", 0.1667, 0.6667, 0.1268], ["N", 0.3333, 1.0, 0.1268], ["N", 0.1667, 0.1667, 0.1268], ["N", 0.3333, 0.5, 0.1268], ["N", 0.5, 0.8333, 0.1268], ["N", 0.5, 0.3333, 0.1268], ["N", 0.6667, 0.6667, 0.1268], ["N", 0.8333, 1.0, 0.1268], ["N", 0.6667, 0.1667, 0.1268], ["N", 0.8333, 0.5, 0.1268], ["N", 0.0, 0.8333, 0.1268], ["N", 1.0, 0.3333, 0.1268], ["Ga", 0.1667, 0.6667, 0.1694], ["Ga", 0.3333, 1.0, 0.1694], ["Ga", 0.1667, 0.1667, 0.1694], ["Ga", 0.3333, 0.5, 0.1694], ["Ga", 0.5, 0.8333, 0.1694], ["Ga", 0.5, 0.3333, 0.1694], ["Ga", 0.6667, 0.6667, 0.1694], ["Ga", 0.8333, 1.0, 0.1694], ["Ga", 0.6667, 0.1667, 0.1694], ["Ga", 0.8333, 0.5, 0.1694], ["Ga", 0.0, 0.8333, 0.1694], ["Ga", 1.0, 0.3333, 0.1694], ["N", 0.0, 0.5, 0.1833], ["N", 0.1667, 0.8333, 0.1833], ["N", 0.0, 0.0, 0.1833], ["N", 0.1667, 0.3333, 0.1833], ["N", 0.3333, 0.6667, 0.1833], ["N", 0.3333, 0.1667, 0.1833], ["N", 0.5, 0.5, 0.1833], ["N", 0.6667, 0.8333, 0.1833], ["N", 0.5, 0.0, 0.1833], ["N", 0.6667, 0.3333, 0.1833], ["N", 0.8333, 0.6667, 0.1833], ["N", 0.8333, 0.1667, 0.1833], ["Ga", 0.0, 0.5, 0.2258], ["Ga", 0.1667, 0.8333, 0.2258], ["Ga", 0.0, 0.0, 0.2258], ["Ga", 0.1667, 0.3333, 0.2258], ["Ga", 0.3333, 0.6667, 0.2258], ["Ga", 0.3333, 0.1667, 0.2258], ["Ga", 0.5, 0.5, 0.2258], ["Ga", 0.6667, 0.8333, 0.2258], ["Ga", 0.5, 0.0, 0.2258], ["Ga", 0.6667, 0.3333, 0.2258], ["Ga", 0.8333, 0.6667, 0.2258], ["Ga", 0.8333, 0.1667, 0.2258], ["N", 0.1667, 0.6667, 0.2397], ["N", 0.3333, 1.0, 0.2397], ["N", 0.1667, 0.1667, 0.2397], ["N", 0.3333, 0.5, 0.2397], ["N", 0.5, 0.8333, 0.2397], ["N", 0.5, 0.3333, 0.2397], ["N", 0.6667, 0.6667, 0.2397], ["N", 0.8333, 1.0, 0.2397], ["N", 0.6667, 0.1667, 0.2397], ["N", 0.8333, 0.5, 0.2397], ["N", 0.0, 0.8333, 0.2397], ["N", 1.0, 0.3333, 0.2397], ["H", 0.3333, 1.0, 0.2619], ["H", 0.1667, 0.1667, 0.2619], ["H", 0.3333, 0.5, 0.2619], ["H", 0.5, 0.8333, 0.2619], ["H", 0.6667, 0.6667, 0.2619], ["H", 0.6667, 0.1667, 0.2619], ["H", 0.8333, 0.5, 0.2619], ["H", 0.0, 0.8333, 0.2619], ["H", 1.0, 0.3333, 0.2619], ["O", 0.6417, 0.6859, 0.7849], ["Y", 0.1789, 0.1532, 0.6751], ["Y", 0.5354, 0.4667, 0.8025], ["Y", 0.5469, 0.4203, 0.915], ["Y", 0.9898, 0.656, 0.7508], ["O", 0.4933, 0.9927, 0.6502], ["O", 0.3553, 0.41, 0.7696], ["O", 0.1692, 0.7306, 0.7862], ["O", 0.5818, 0.2952, 0.8135], ["O", 0.0273, 0.8583, 0.7763], ["O", 0.1934, 0.3392, 0.6465], ["Si", 0.8973, 0.1031, 0.7219], ["O", 0.1935, 0.8662, 0.9611], ["O", 0.8431, 0.4663, 0.8617], ["Y", 0.939, 0.8252, 0.8262], ["Si", 0.1438, 0.6672, 0.8184], ["Si", 0.7611, 0.5538, 0.8553], ["O", 0.9045, 0.2524, 0.7271], ["O", 0.581, 0.6305, 0.9031], ["Y", 0.3783, 0.5727, 0.8774], ["O", 0.1974, 0.8062, 0.7243], ["O", 0.6707, 0.8614, 0.9579], ["O", 0.532, 0.5361, 0.6537], ["O", 0.0654, 0.0373, 0.851], ["O", 0.8198, 0.3715, 0.7813], ["Si", 0.5091, 0.5361, 0.6883], ["O", 0.9636, 0.6046, 0.6958], ["O", 0.1489, 0.5543, 0.8825], ["O", 0.8634, 0.9764, 0.9005], ["O", 0.0872, 0.2958, 0.772], ["O", 0.7801, 0.1914, 0.8646], ["Y", 0.6118, 0.7992, 0.7506], ["O", 0.7741, 0.5691, 0.7403], ["Si", 0.3179, 0.9737, 0.7225], ["O", 0.8513, 0.7066, 0.8715], ["O", 0.8154, 0.0072, 0.7502], ["O", 0.6769, 0.3784, 0.9612], ["O", 0.1805, 0.1278, 0.7717], ["O", 0.5434, 0.4325, 0.7073], ["O", 0.1294, 0.5624, 0.7434], ["Si", 0.6611, 0.0004, 0.9473], ["O", 0.4742, 0.7962, 0.8752], ["Y", 0.872, 0.3715, 0.6828], ["Si", 0.6088, 0.7526, 0.8148], ["Si", 0.3182, 0.4578, 0.948], ["O", 0.6861, 0.3132, 0.711], ["O", 0.0877, 0.504, 0.8196], ["O", 0.7978, 0.1373, 0.96], ["O", 0.7452, 0.8504, 0.8347], ["Y", 0.988, 0.3777, 0.8566], ["O", 0.1259, 0.2788, 0.8688], ["O", 0.3244, 0.418, 0.9141], ["Y", 0.0826, 0.1033, 0.8991], ["Y", 0.4105, 0.9247, 0.7943], ["O", 0.3128, 0.6651, 0.7024], ["O", 0.2366, 0.2782, 0.8185], ["O", 0.4959, 0.0093, 0.8483], ["Si", 0.2657, 0.7037, 0.7319], ["O", 0.9731, 0.0155, 0.6508], ["O", 0.8215, 0.6592, 0.9631], ["O", 0.6898, 0.3157, 0.6509], ["O", 0.9612, 0.1816, 0.8229], ["Si", 0.8214, 0.518, 0.9502], ["Y", 0.7881, 0.765, 0.9184], ["Si", 0.6547, 0.4203, 0.7292], ["Y", 0.8636, 0.1987, 0.7808], ["O", 0.4025, 0.7828, 0.7527], ["O", 0.9927, 0.5264, 0.6467], ["O", 0.5761, 0.3377, 0.7601], ["O", 0.3206, 0.6232, 0.6491], ["O", 0.0934, 0.4205, 0.6859], ["O", 0.2901, 0.0792, 0.7036], ["O", 0.4906, 0.6104, 0.8314], ["Y", 0.6172, 0.2411, 0.8592], ["O", 0.8446, 0.1641, 0.6495], ["O", 0.5683, 0.8568, 0.7984], ["O", 0.7968, 0.0074, 0.6948], ["O", 0.3179, 0.0061, 0.7574], ["O", 0.2807, 0.8657, 0.8863], ["O", 0.3506, 0.1801, 0.649], ["Si", 0.1153, 0.9341, 0.9434], ["O", 0.3309, 0.4421, 0.6915], ["O", 0.6183, 0.1192, 0.7807], ["O", 0.011, 0.9728, 0.9608], ["O", 0.518, 0.9953, 0.9623], ["Si", 0.1882, 0.9898, 0.7799], ["O", 0.1387, 0.8038, 0.6523], ["Y", 0.4807, 0.824, 0.6769], ["O", 0.6001, 0.4436, 0.8653], ["Si", 0.8277, 0.0154, 0.6599], ["O", 0.0271, 0.8422, 0.9156], ["O", 0.3277, 0.6045, 0.9584], ["O", 0.9613, 0.517, 0.96], ["Si", 0.2343, 0.4758, 0.6674], ["O", 0.3052, 0.7602, 0.8329], ["Si", 0.9937, 0.6639, 0.6627], ["Y", 0.5087, 0.1697, 0.6767], ["O", 0.8619, 0.6745, 0.65], ["O", 0.178, 0.3257, 0.9615], ["O", 0.0584, 0.151, 0.7137], ["Si", 0.0949, 0.1878, 0.8386], ["O", 0.5102, 0.2132, 0.9012], ["O", 0.2572, 0.9927, 0.8103], ["O", 0.5666, 0.6881, 0.704], ["O", 0.4571, 0.9817, 0.7084], ["Si", 0.651, 0.2795, 0.7834], ["Y", 0.4119, 0.0166, 0.9211], ["Si", 0.2175, 0.2805, 0.783], ["O", 0.7609, 0.596, 0.8214], ["Si", 0.3815, 0.8585, 0.8614], ["O", 0.686, 0.8782, 0.6483], ["Y", 0.7044, 0.9759, 0.8712], ["Y", 0.1597, 0.3921, 0.7295], ["O", 0.2398, 0.0771, 0.9286], ["Y", 0.0424, 0.6763, 0.887], ["O", 0.7979, 0.5375, 0.9165], ["O", 0.0568, 0.7185, 0.8391], ["O", 0.4611, 0.4593, 0.9609], ["O", 0.617, 0.0033, 0.9143]]}, "structure_after_r2scan": {"lattice_angstrom": [[9.567, 5.524, 0.0], [-9.567, 5.524, 0.0], [0.0, 0.0, 46.006]], "sites_fractional": [["Ga", 0.9993, 0.5047, 0.6075], ["Ga", 0.1669, 0.8338, 0.612], ["Ga", 0.9977, 0.9998, 0.6089], ["Ga", 0.1696, 0.3341, 0.6068], ["Ga", 0.33, 0.6601, 0.6084], ["Ga", 0.339, 0.1704, 0.6094], ["Ga", 0.5053, 0.504, 0.6134], ["Ga", 0.6678, 0.836, 0.6085], ["Ga", 0.5006, 0.0009, 0.6104], ["Ga", 0.6725, 0.3352, 0.6118], ["Ga", 0.8352, 0.6681, 0.6108], ["Ga", 0.8338, 0.1717, 0.6086], ["N", 0.1696, 0.6701, 0.5954], ["N", 0.3324, 0.9991, 0.5966], ["N", 0.1669, 0.1645, 0.5959], ["N", 0.3398, 0.4998, 0.5952], ["N", 0.4975, 0.8307, 0.5965], ["N", 0.5062, 0.3396, 0.5972], ["N", 0.6689, 0.6693, 0.597], ["N", 0.8345, 0.0036, 0.595], ["N", 0.6663, 0.1663, 0.5955], ["N", 0.8313, 0.5013, 0.5949], ["N", 0.0021, 0.8365, 0.5963], ["N", 0.002, 0.3371, 0.5956], ["Ga", 0.1673, 0.668, 0.5533], ["Ga", 0.3327, 0.9992, 0.5541], ["Ga", 0.1668, 0.1656, 0.5533], ["Ga", 0.3357, 0.5006, 0.5532], ["Ga", 0.4995, 0.8334, 0.5537], ["Ga", 0.5019, 0.3353, 0.5545], ["Ga", 0.6668, 0.6661, 0.5542], ["Ga", 0.8337, 0.0006, 0.5529], ["Ga", 0.6661, 0.1669, 0.5536], ["Ga", 0.8318, 0.4998, 0.5533], ["Ga", 0.0005, 0.8333, 0.5539], ["Ga", 0.9999, 0.3339, 0.5531], ["N", 0.0, 0.5, 0.5395], ["N", 0.1667, 0.8333, 0.5395], ["N", 0.0, 0.0, 0.5395], ["N", 0.1667, 0.3333, 0.5395], ["N", 0.3333, 0.6667, 0.5395], ["N", 0.3333, 0.1667, 0.5395], ["N", 0.5, 0.5, 0.5395], ["N", 0.6667, 0.8333, 0.5395], ["N", 0.5, 0.0, 0.5395], ["N", 0.6667, 0.3333, 0.5395], ["N", 0.8333, 0.6667, 0.5395], ["N", 0.8333, 0.1667, 0.5395], ["Ga", 0.0, 0.5, 0.497], ["Ga", 0.1667, 0.8333, 0.497], ["Ga", 0.0, 0.0, 0.497], ["Ga", 0.1667, 0.3333, 0.497], ["Ga", 0.3333, 0.6667, 0.497], ["Ga", 0.3333, 0.1667, 0.497], ["Ga", 0.5, 0.5, 0.497], ["Ga", 0.6667, 0.8333, 0.497], ["Ga", 0.5, 0.0, 0.497], ["Ga", 0.6667, 0.3333, 0.497], ["Ga", 0.8333, 0.6667, 0.497], ["Ga", 0.8333, 0.1667, 0.497], ["N", 0.1667, 0.6667, 0.483], ["N", 0.3333, 1.0, 0.483], ["N", 0.1667, 0.1667, 0.483], ["N", 0.3333, 0.5, 0.483], ["N", 0.5, 0.8333, 0.483], ["N", 0.5, 0.3333, 0.483], ["N", 0.6667, 0.6667, 0.483], ["N", 0.8333, 1.0, 0.483], ["N", 0.6667, 0.1667, 0.483], ["N", 0.8333, 0.5, 0.483], ["N", 0.0, 0.8333, 0.483], ["N", 1.0, 0.3333, 0.483], ["Ga", 0.1667, 0.6667, 0.4405], ["Ga", 0.3333, 1.0, 0.4405], ["Ga", 0.1667, 0.1667, 0.4405], ["Ga", 0.3333, 0.5, 0.4405], ["Ga", 0.5, 0.8333, 0.4405], ["Ga", 0.5, 0.3333, 0.4405], ["Ga", 0.6667, 0.6667, 0.4405], ["Ga", 0.8333, 1.0, 0.4405], ["Ga", 0.6667, 0.1667, 0.4405], ["Ga", 0.8333, 0.5, 0.4405], ["Ga", 0.0, 0.8333, 0.4405], ["Ga", 1.0, 0.3333, 0.4405], ["N", 0.0, 0.5, 0.4266], ["N", 0.1667, 0.8333, 0.4266], ["N", 0.0, 0.0, 0.4266], ["N", 0.1667, 0.3333, 0.4266], ["N", 0.3333, 0.6667, 0.4266], ["N", 0.3333, 0.1667, 0.4266], ["N", 0.5, 0.5, 0.4266], ["N", 0.6667, 0.8333, 0.4266], ["N", 0.5, 0.0, 0.4266], ["N", 0.6667, 0.3333, 0.4266], ["N", 0.8333, 0.6667, 0.4266], ["N", 0.8333, 0.1667, 0.4266], ["Ga", 0.0, 0.5, 0.3841], ["Ga", 0.1667, 0.8333, 0.3841], ["Ga", 0.0, 0.0, 0.3841], ["Ga", 0.1667, 0.3333, 0.3841], ["Ga", 0.3333, 0.6667, 0.3841], ["Ga", 0.3333, 0.1667, 0.3841], ["Ga", 0.5, 0.5, 0.3841], ["Ga", 0.6667, 0.8333, 0.3841], ["Ga", 0.5, 0.0, 0.3841], ["Ga", 0.6667, 0.3333, 0.3841], ["Ga", 0.8333, 0.6667, 0.3841], ["Ga", 0.8333, 0.1667, 0.3841], ["N", 0.1667, 0.6667, 0.3701], ["N", 0.3333, 1.0, 0.3701], ["N", 0.1667, 0.1667, 0.3701], ["N", 0.3333, 0.5, 0.3701], ["N", 0.5, 0.8333, 0.3701], ["N", 0.5, 0.3333, 0.3701], ["N", 0.6667, 0.6667, 0.3701], ["N", 0.8333, 1.0, 0.3701], ["N", 0.6667, 0.1667, 0.3701], ["N", 0.8333, 0.5, 0.3701], ["N", 0.0, 0.8333, 0.3701], ["N", 1.0, 0.3333, 0.3701], ["H", 0.3333, 1.0, 0.348], ["H", 0.1667, 0.1667, 0.348], ["H", 0.3333, 0.5, 0.348], ["H", 0.5, 0.8333, 0.348], ["H", 0.6667, 0.6667, 0.348], ["H", 0.6667, 0.1667, 0.348], ["H", 0.8333, 0.5, 0.348], ["H", 0.0, 0.8333, 0.348], ["H", 1.0, 0.3333, 0.348], ["Ga", 0.9957, 0.5007, 0.9982], ["Ga", 0.1668, 0.8305, 0.0003], ["Ga", 0.9977, 0.9948, 0.9998], ["Ga", 0.1636, 0.3311, 0.0002], ["Ga", 0.3322, 0.6569, 0.9969], ["Ga", 0.3314, 0.1662, 0.0072], ["Ga", 0.4968, 0.4964, 0.9998], ["Ga", 0.6653, 0.8341, 0.9979], ["Ga", 0.5008, 0.9984, 0.0015], ["Ga", 0.6676, 0.3344, 0.0001], ["Ga", 0.8316, 0.6679, 0.0026], ["Ga", 0.8313, 0.1651, 0.9987], ["N", 0.1682, 0.6638, 0.0121], ["N", 0.3338, 0.9994, 0.0145], ["N", 0.1627, 0.1631, 0.0143], ["N", 0.3314, 0.4953, 0.0149], ["N", 0.4958, 0.8272, 0.0131], ["N", 0.4999, 0.332, 0.0144], ["N", 0.6617, 0.6668, 0.0133], ["N", 0.8336, 0.9985, 0.0134], ["N", 0.6663, 0.168, 0.0143], ["N", 0.8319, 0.5, 0.0153], ["N", 0.0018, 0.8319, 0.0149], ["N", 0.9967, 0.3333, 0.0125], ["Ga", 0.1672, 0.6653, 0.0553], ["Ga", 0.3336, 0.9984, 0.0573], ["Ga", 0.1643, 0.1664, 0.0572], ["Ga", 0.3332, 0.5001, 0.0563], ["Ga", 0.4992, 0.8309, 0.0556], ["Ga", 0.5021, 0.3352, 0.0572], ["Ga", 0.6655, 0.6674, 0.056], ["Ga", 0.8329, 0.9996, 0.0558], ["Ga", 0.6674, 0.1675, 0.0563], ["Ga", 0.8338, 0.5, 0.0568], ["Ga", 0.0004, 0.8333, 0.0568], ["Ga", 0.9989, 0.3336, 0.0555], ["N", 0.0, 0.5, 0.0704], ["N", 0.1667, 0.8333, 0.0704], ["N", 0.0, 0.0, 0.0704], ["N", 0.1667, 0.3333, 0.0704], ["N", 0.3333, 0.6667, 0.0704], ["N", 0.3333, 0.1667, 0.0704], ["N", 0.5, 0.5, 0.0704], ["N", 0.6667, 0.8333, 0.0704], ["N", 0.5, 0.0, 0.0704], ["N", 0.6667, 0.3333, 0.0704], ["N", 0.8333, 0.6667, 0.0704], ["N", 0.8333, 0.1667, 0.0704], ["Ga", 0.0, 0.5, 0.1129], ["Ga", 0.1667, 0.8333, 0.1129], ["Ga", 0.0, 0.0, 0.1129], ["Ga", 0.1667, 0.3333, 0.1129], ["Ga", 0.3333, 0.6667, 0.1129], ["Ga", 0.3333, 0.1667, 0.1129], ["Ga", 0.5, 0.5, 0.1129], ["Ga", 0.6667, 0.8333, 0.1129], ["Ga", 0.5, 0.0, 0.1129], ["Ga", 0.6667, 0.3333, 0.1129], ["Ga", 0.8333, 0.6667, 0.1129], ["Ga", 0.8333, 0.1667, 0.1129], ["N", 0.1667, 0.6667, 0.1268], ["N", 0.3333, 1.0, 0.1268], ["N", 0.1667, 0.1667, 0.1268], ["N", 0.3333, 0.5, 0.1268], ["N", 0.5, 0.8333, 0.1268], ["N", 0.5, 0.3333, 0.1268], ["N", 0.6667, 0.6667, 0.1268], ["N", 0.8333, 1.0, 0.1268], ["N", 0.6667, 0.1667, 0.1268], ["N", 0.8333, 0.5, 0.1268], ["N", 0.0, 0.8333, 0.1268], ["N", 1.0, 0.3333, 0.1268], ["Ga", 0.1667, 0.6667, 0.1694], ["Ga", 0.3333, 1.0, 0.1694], ["Ga", 0.1667, 0.1667, 0.1694], ["Ga", 0.3333, 0.5, 0.1694], ["Ga", 0.5, 0.8333, 0.1694], ["Ga", 0.5, 0.3333, 0.1694], ["Ga", 0.6667, 0.6667, 0.1694], ["Ga", 0.8333, 1.0, 0.1694], ["Ga", 0.6667, 0.1667, 0.1694], ["Ga", 0.8333, 0.5, 0.1694], ["Ga", 0.0, 0.8333, 0.1694], ["Ga", 1.0, 0.3333, 0.1694], ["N", 0.0, 0.5, 0.1833], ["N", 0.1667, 0.8333, 0.1833], ["N", 0.0, 0.0, 0.1833], ["N", 0.1667, 0.3333, 0.1833], ["N", 0.3333, 0.6667, 0.1833], ["N", 0.3333, 0.1667, 0.1833], ["N", 0.5, 0.5, 0.1833], ["N", 0.6667, 0.8333, 0.1833], ["N", 0.5, 0.0, 0.1833], ["N", 0.6667, 0.3333, 0.1833], ["N", 0.8333, 0.6667, 0.1833], ["N", 0.8333, 0.1667, 0.1833], ["Ga", 0.0, 0.5, 0.2258], ["Ga", 0.1667, 0.8333, 0.2258], ["Ga", 0.0, 0.0, 0.2258], ["Ga", 0.1667, 0.3333, 0.2258], ["Ga", 0.3333, 0.6667, 0.2258], ["Ga", 0.3333, 0.1667, 0.2258], ["Ga", 0.5, 0.5, 0.2258], ["Ga", 0.6667, 0.8333, 0.2258], ["Ga", 0.5, 0.0, 0.2258], ["Ga", 0.6667, 0.3333, 0.2258], ["Ga", 0.8333, 0.6667, 0.2258], ["Ga", 0.8333, 0.1667, 0.2258], ["N", 0.1667, 0.6667, 0.2397], ["N", 0.3333, 1.0, 0.2397], ["N", 0.1667, 0.1667, 0.2397], ["N", 0.3333, 0.5, 0.2397], ["N", 0.5, 0.8333, 0.2397], ["N", 0.5, 0.3333, 0.2397], ["N", 0.6667, 0.6667, 0.2397], ["N", 0.8333, 1.0, 0.2397], ["N", 0.6667, 0.1667, 0.2397], ["N", 0.8333, 0.5, 0.2397], ["N", 0.0, 0.8333, 0.2397], ["N", 1.0, 0.3333, 0.2397], ["H", 0.3333, 1.0, 0.2619], ["H", 0.1667, 0.1667, 0.2619], ["H", 0.3333, 0.5, 0.2619], ["H", 0.5, 0.8333, 0.2619], ["H", 0.6667, 0.6667, 0.2619], ["H", 0.6667, 0.1667, 0.2619], ["H", 0.8333, 0.5, 0.2619], ["H", 0.0, 0.8333, 0.2619], ["H", 1.0, 0.3333, 0.2619], ["O", 0.6422, 0.6896, 0.7849], ["Y", 0.1787, 0.1555, 0.6757], ["Y", 0.5356, 0.471, 0.803], ["Y", 0.5469, 0.4237, 0.9142], ["Y", 0.9872, 0.6555, 0.7519], ["O", 0.4935, 0.9942, 0.65], ["O", 0.3573, 0.4136, 0.7698], ["O", 0.1705, 0.7335, 0.7862], ["O", 0.5878, 0.3035, 0.8131], ["O", 0.0292, 0.8621, 0.7766], ["O", 0.1938, 0.3413, 0.6464], ["Si", 0.8968, 0.1058, 0.722], ["O", 0.1926, 0.8658, 0.961], ["O", 0.8458, 0.4721, 0.8615], ["Y", 0.9421, 0.8301, 0.8259], ["Si", 0.1465, 0.6712, 0.8184], ["Si", 0.7637, 0.5592, 0.8553], ["O", 0.9041, 0.2553, 0.7267], ["O", 0.5837, 0.6355, 0.903], ["Y", 0.3829, 0.5809, 0.877], ["O", 0.1967, 0.8088, 0.7244], ["O", 0.6705, 0.864, 0.9577], ["O", 0.5306, 0.5377, 0.6533], ["O", 0.0674, 0.0404, 0.8507], ["O", 0.8222, 0.379, 0.7796], ["Si", 0.5088, 0.5395, 0.688], ["O", 0.9642, 0.6057, 0.6957], ["O", 0.1536, 0.5613, 0.8823], ["O", 0.8659, 0.9789, 0.9002], ["O", 0.0881, 0.2988, 0.7718], ["O", 0.782, 0.1967, 0.864], ["Y", 0.6126, 0.8029, 0.7507], ["O", 0.7742, 0.5733, 0.7394], ["Si", 0.3178, 0.9757, 0.7227], ["O", 0.8538, 0.7112, 0.8716], ["O", 0.8157, 0.0117, 0.7505], ["O", 0.6758, 0.3774, 0.961], ["O", 0.182, 0.1319, 0.7717], ["O", 0.5429, 0.436, 0.7069], ["O", 0.1291, 0.565, 0.7435], ["Si", 0.6623, 0.0037, 0.9471], ["O", 0.4797, 0.8043, 0.8745], ["Y", 0.8716, 0.3736, 0.6832], ["Si", 0.6116, 0.7586, 0.8147], ["Si", 0.3188, 0.46, 0.9476], ["O", 0.6844, 0.3162, 0.7106], ["O", 0.0888, 0.5075, 0.8199], ["O", 0.7992, 0.1402, 0.9599], ["O", 0.7487, 0.8557, 0.8344], ["Y", 0.9907, 0.3823, 0.8571], ["O", 0.1246, 0.2795, 0.869], ["O", 0.3265, 0.4231, 0.9136], ["Y", 0.0841, 0.1044, 0.8987], ["Y", 0.414, 0.9309, 0.7941], ["O", 0.311, 0.6671, 0.7025], ["O", 0.2366, 0.2822, 0.8186], ["O", 0.4978, 0.0154, 0.8471], ["Si", 0.2651, 0.7069, 0.7322], ["O", 0.9731, 0.0166, 0.6508], ["O", 0.8214, 0.6592, 0.9628], ["O", 0.6889, 0.3153, 0.6507], ["O", 0.9618, 0.1848, 0.8229], ["Si", 0.8197, 0.5173, 0.9499], ["Y", 0.7909, 0.7675, 0.918], ["Si", 0.654, 0.424, 0.7289], ["Y", 0.8648, 0.2041, 0.781], ["O", 0.4035, 0.7873, 0.7525], ["O", 0.9918, 0.5268, 0.6465], ["O", 0.5757, 0.3421, 0.7597], ["O", 0.3199, 0.6253, 0.6491], ["O", 0.093, 0.4219, 0.6858], ["O", 0.2891, 0.08, 0.7035], ["O", 0.4934, 0.6171, 0.8315], ["Y", 0.6201, 0.2468, 0.8586], ["O", 0.8439, 0.1639, 0.6493], ["O", 0.5716, 0.8628, 0.7982], ["O", 0.7964, 0.0088, 0.695], ["O", 0.319, 0.01, 0.7573], ["O", 0.2852, 0.8724, 0.8856], ["O", 0.3489, 0.1796, 0.6489], ["Si", 0.1178, 0.9371, 0.9433], ["O", 0.3312, 0.4456, 0.6914], ["O", 0.6204, 0.1259, 0.7801], ["O", 0.0115, 0.9733, 0.9607], ["O", 0.5188, 0.9988, 0.962], ["Si", 0.1901, 0.9941, 0.78], ["O", 0.1386, 0.8043, 0.6519], ["Y", 0.4806, 0.8266, 0.6776], ["O", 0.6018, 0.4492, 0.8648], ["Si", 0.8272, 0.0158, 0.6601], ["O", 0.0315, 0.8475, 0.9152], ["O", 0.3279, 0.6062, 0.9583], ["O", 0.9596, 0.5158, 0.9596], ["Si", 0.2339, 0.4777, 0.6674], ["O", 0.3084, 0.7644, 0.8325], ["Si", 0.9937, 0.6647, 0.6627], ["Y", 0.5077, 0.1706, 0.6768], ["O", 0.8619, 0.6754, 0.6498], ["O", 0.1789, 0.3273, 0.961], ["O", 0.0573, 0.1528, 0.7137], ["Si", 0.0952, 0.1909, 0.8386], ["O", 0.5118, 0.2172, 0.9004], ["O", 0.2607, 0.9987, 0.8103], ["O", 0.5665, 0.692, 0.7033], ["O", 0.4565, 0.9836, 0.7083], ["Si", 0.6533, 0.2861, 0.7827], ["Y", 0.4156, 0.0226, 0.9204], ["Si", 0.2188, 0.2844, 0.783], ["O", 0.7645, 0.6021, 0.8214], ["Si", 0.3858, 0.8651, 0.8606], ["O", 0.6858, 0.8789, 0.6483], ["Y", 0.71, 0.9826, 0.8709], ["Y", 0.1596, 0.3959, 0.7297], ["O", 0.2431, 0.0813, 0.9291], ["Y", 0.0481, 0.6834, 0.8864], ["O", 0.795, 0.538, 0.9163], ["O", 0.0608, 0.7245, 0.839], ["O", 0.4613, 0.4611, 0.9606], ["O", 0.6214, 0.0089, 0.914]]}, "definitions": "The barrier for holes is the channel's valence edge less the insulator's, and that for electrons is the insulator's conduction edge less the channel's. By our own rule, the glass's valence edge passes over one filled level for every 20 anions, which in oxides usually puts it 0.2 to 0.7 eV under the highest, and with nitrogen can put it further. Its conduction edge passes over up to as many empty levels that are spread over fewer than ten atoms.", "run_times": ["r²SCAN and HSE06 on the channel's crystal (4 atoms): 11 s on 16 vCPUs (Intel Xeon).", "melt, quench and vibrations of the glass with PET-MAD, 6 runs (110 atoms): 1,613 to 2,934 s each on 4 vCPUs (AMD EPYC).", "r²SCAN relaxation of the glass in the DFT code, 6 runs (110 atoms): 93 to 789 s each on 16 vCPUs (AMD EPYC, Intel Xeon).", "levels of the glass in the DFT code, once with HSE06 and twice with dielectric-dependent PBE0, 6 runs (110 atoms): 239 to 396 s each on 16 vCPUs (AMD EPYC, Intel Xeon).", "melt and quench of the insulator on the channel with PET-MAD, 10 runs (287 atoms): 650 to 1,681 s each on 16 vCPUs (AMD EPYC, Intel Xeon).", "r²SCAN relaxation of the stack in the DFT code, 10 runs (377 atoms): 355 to 463 s each on 16 vCPUs (AMD EPYC)."]}